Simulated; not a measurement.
{"formula": "La3Si6N11", "space_group": "P4bm", "property": "surface energy and band edges", "of": {"face": "(1 1 1)", "terminations": ["2 N, with 2 Si at 0.20 Å beneath it as cut", "La, with 2 N at 0.52 Å beneath it as cut"]}, "method": {"name": "r²SCAN on a slab, with HSE06 for the band edges that are marked so", "program": "dft", "known_error": "In our tests on ten faces, ionisation energies were on average 0.4 eV off in HSE06 and 0.8 in r²SCAN, and up to 1.1 and 1.7 too low (MgO), and seven faces' affinities 0.3 and 0.4 eV off on average, and up to 0.9 and 1.2; the surface energy is untested."}, "notes": ["The band edges are the crystal's own, and leave out the face's states in the gap, which either side may hold.", "The cut breaks 8.8 La–N (2.53 to 2.87 Å) and 5.6 Si–N (1.73 to 1.78 Å) bonds per nm², for the two new faces together.", "The slab's two sides differ, so its energy and stress are their means, and any pair of numbers is in the order of the terminations.", "The slab is bare and stoichiometric. A learned potential (PET-OMat) chose its cut and starting positions, from which r²SCAN relaxed it, with its middle held. A reconstruction may have been missed.", "The remaining notes are on the crystal's structure and ground state.", "The gap in r²SCAN is typically 20 to 30% too narrow, by our tests."], "caution": "Some of these results are doubtful; see the notes after them.", "structure": {"cell": {"a": 10.197, "c": 4.85}, "sites": [["La", "2a", 0, 0, 0], ["La", "4c", 0.181, 0.681, 0.0132], ["Si", "4c", 0.3833, 0.8833, 0.0442], ["Si", "8d", 0.0783, 0.2094, 0.5344], ["N", "2b", 0.5, 0, 0.0696], ["N", "4c", 0.3463, 0.8463, 0.6981], ["N", "8d", 0.0744, 0.233, 0.1817], ["N", "8d", 0.0799, 0.822, 0.6406]], "relaxed_in": "r²SCAN", "starting_structure": "a measured one from the Crystallography Open Database", "slab": {"atoms": 200, "thickness_A": 20.1, "surface_cell": {"a": 11.29, "b": 11.29, "gamma": 79.4}}}, "values": {"mean_surface_energy_J_per_m2": 1.81, "ionisation_energy_eV": [5.84, 3.73], "electron_affinity_eV": [2.4, 0.29], "ionisation_energy_hse06_eV": [6.31, 4.11], "electron_affinity_hse06_eV": [2.03, -0.17], "filled_surface_states_above_valence_top_eV": 0.18, "empty_surface_states_below_conduction_bottom_eV": 1.12, "mean_tensile_surface_stress_averaged_over_directions_N_per_m": 0.0, "outer_atoms_move_out_from_slab_middle_A": [{"N": -0.03}, {"La": -0.21}]}, "ground_state": {"method": "r²SCAN", "program": "dft", "energy_above_hull_meV_per_atom": 0, "magnetic_order": "none"}, "notes_on_the_results": {"notes": ["The lowest of the face's empty states lies only 1.41 eV under the lower of the two vacuum levels. If it's on that side, it may reach well outside the face.", "Another cut of this face gives 1.72 J/m², as the mean of its two sides."]}, "run_times": {"this_property": ["The learned potential PET-OMat, first guess at the structure, which DFT may not use (40 atoms): 8 s on 4 vCPUs (Intel Xeon).", "The learned potential PET-OMat, screening and relaxations of candidate slabs, 4 runs: from 1.7 min (at most 128 atoms, 1 face) to 7.1 min (at most 128 atoms, 7 faces) on 16 vCPUs, summing to 17 min.", "r²SCAN single point, 19 runs: from 14 s (80 atoms, 3 k-points, cell with vacuum) to 8.9 min (200 atoms, 25 k-points, cell with vacuum) on 16 vCPUs, summing to 34 min.", "r²SCAN single point, 3 runs (40 atoms): from 31 s (30 k-points) to 36 s (24 k-points) on 4 vCPUs (Intel Xeon), summing to 1.7 min.", "r²SCAN relaxation in a fixed cell, 8 runs (cell with vacuum): from 44 s (80 atoms, 8 k-points, 6 steps) to 4.7 min (200 atoms, 4 k-points, 6 steps) on 16 vCPUs (Intel Xeon), summing to 16 min.", "r²SCAN single point with band energies, 4 runs (cell with vacuum): from 3.8 min (120 atoms, 10 k-points, bands at 22 k-points) to 9.1 min (200 atoms, 4 k-points, bands at 10 k-points) on 16 vCPUs, summing to 21 min.", "r²SCAN single point with band energies (40 atoms, 12 k-points, bands at 1 k-point): 18 s on 4 vCPUs (Intel Xeon).", "HSE06 single point with band energies (40 atoms, 12 k-points, bands at 2 k-points): 43 s on 16 vCPUs (AMD EPYC).", "HSE06 single point, 4 runs (cell with vacuum): from 2.0 min (80 atoms, 3 k-points) to 14 min (120 atoms, 4 k-points) on 16 vCPUs, summing to 23 min.", "Together these used 30 vCPU-hours.", "These runs were for 5 cuts of its faces together."]}}